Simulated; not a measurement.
{"defect": "a dangling bond on Ge, backed by three Ge", "passivant": "Cl", "place": "1.0 Å into the Ge from interface 2, Ge(001) under SiO₂", "stack": "SiO₂ on Ge(001)", "series": ["one dangling bond's passivants (at H99, a dangling bond on Ge, backed by three Ge) in a stack of SiO₂ on Ge(001), by the passivant", "Cl on the dangling bonds in a stack of SiO₂ on Ge(001)"], "model": "The clean cell has 201 atoms and is 11.4 × 11.4 Å in the plane. It repeats 17 Å of Ge and 12 Å of amorphous SiO₂, with no vacuum. In the plane the Ge has r²SCAN's lattice constant (a = 5.677 Å). The film is one small, fully bonded network of about 2.2 g/cm³, which stands in for the glass. The channel's atoms with one, two and three bonds to O number 2, 5 and 0 at interface 1, and 2, 6 and 0 at interface 2. The cell is one of 48 networks that were annealed by switching bonds under a model of springs, with four H atoms on chosen sorts of site. The learned potential PET-MAD relaxed the lowest, and r²SCAN chose among eight for a low energy, a clean gap, a small field in the channel and a usual density. The cell was aged until 47 anneals and pushes with PET-MAD proposed nothing that r²SCAN put 0.01 eV lower. r²SCAN then relaxed its atoms and its period. A real interface has many local structures, and this is only one.", "method": "Plane-wave PAW DFT in our DFT code, with waves that fade out about a cutoff of 510 eV and end at 561, the one k-point (¼, ¼, ¼) and 0.01 eV of Gaussian smearing. The meta-GGA r²SCAN and the screened hybrid HSE06 each relaxed all the atoms, at a fixed lattice. The learned potential PET-MAD, which knows no charge, relaxed 10 starts of the bare defect and 40 with the passivant, and proposed their forms. Rough neutral single points, and then the relaxed states' orbitals, suggested which charges could be stable with the Fermi level between about -1.6 and 2.5 eV on HSE06's scale below. No charge past ±4 was tried, nor past ±2 in a cell that differs from the clean one only by an O atom or an added H. r²SCAN relaxed the likeliest forms, and any that were built by rule, with the charge +1, 0 or −1 when bare and 0 with the passivant. In each charge that the passivated one held, it also relaxed any new form among the lowest two that another learned potential found from those forms and 32 or more distortions. For the passivated defect that search had two rounds, whose starts and forms are counted together, repeats included. The second had more and other distortions, and handed up to twice as many forms to r²SCAN. HSE06 relaxed the lowest of them, and further starts. Each charge's lowest state was then solved again with a free spin and a search for lower electronic states. A charge counts only if it stays at the defect, and its periodic images are removed by this study's own solution of Komsa and Pasquarello's model for layered dielectrics. The single points are only of the charges that HSE06 holds. So small a cell can't show a shallow level. A layer's band edges are calculated apart, in the same functional on a k-mesh, and lined up by the potential at its inner atoms. They are the bulk material's, and lack a thin layer's confinement, though a monolayer's are those of the lone sheet. A crystal's have r²SCAN's shift from spin–orbit coupling, which nothing else has, and a glass's lie in the tails of its bands. No energy has vibrations or temperature.", "known_errors": "Against 10 measured activation energies of H₂'s reaction with dangling bonds and of the H's loss, with zero-point terms, HSE06 was 0.35 eV off on average (16% of their size). That missed our marks, but beat predicting no change between like cases. The others' mean misses were: HISS 0.36 eV (17%), r²SCAN 0.39 eV (18%). At the Si and Ge of a channel, its barriers counted from H₂ in the gas were on average 0.33 eV too low (21%), and its energies to free an H atom 0.48 eV too high (18%). Some of the measured barriers count from H₂ dissolved in the oxide, which could move that first error by 0.1 eV (6%) either way. Those are all in Si, SiGe, SiC or SiO₂, and no other material's, passivant's or step's energy was checked. r²SCAN's anharmonic X–H stretches were on average 2.6% from 12 measured ones, some of them on free surfaces. That failed our check, as it did no better between like cases than predicting no change. Against 10 measured levels of dangling bonds at Si and SiC under SiO₂, HSE06 was 0.58 eV off on average (28% of the gap). That failed our check, as it did no better between like cases than predicting no change. On Si its +1/0 levels were on average 0.31 eV too low (28%), and its 0/−1 levels 0.13 eV too high (12%). On SiC those of a C adatom over a second-layer C, which may not be the measured centre, were 2.01 eV too high (62%). Against 46 measured levels of main-group defects in bulk crystals, placed in the middle of such stacks' channels, HSE06 gave a value for 43, and was 0.13 eV off on average (7% of the gap). That missed our marks, but beat predicting no change between like cases. Against 24 measured levels of transition metals placed likewise, HSE06 was 0.18 eV off on average (13% of the gap). That passed our check. Against 9 measured levels in insulators, which are less surely assigned, HSE06 gave a value for 7, and was 0.54 eV off on average (8% of the insulator's calculated gap), mostly too low. That missed our marks, but beat predicting no change between like cases. Against 36 measured valence offsets at insulators, HSE06 was 0.73 eV off on average (36% of their size), mostly too low. That missed our marks, but beat predicting no change between like cases. HSE06's isotropic hyperfine couplings were a median of 22% from 9 measured ones. That missed our marks, but beat predicting no change between like cases. A 4×4 k-mesh moved r²SCAN's formation energies of seven defects by up to 0.03 eV (about 1%) in a stack on Si that is 12 Å wide, and a Si vacancy's by 0.18 eV (about 5%) in one of 11 Å. The search for forms had one round unless the method says two, and it can miss a lower one, above all in a glass. After one round, a harder search put some charge over 0.1 eV lower in r²SCAN in 18 of 70 random defects, by 0.55 eV on average (19% of those formation energies) and up to 1.3. After two, a third round did so in 8 of 50 others, by 0.47 eV on average (23% of those formation energies) and up to 1.0. A state with fewer than two unpaired electrons had our DFT code's light search for lower electronic states, and its standard one lowered none of 180 such states. In 139 defects, VASP's r²SCAN levels on the same structures differed by 0.02 eV on average (0.8% of the first layer's HSE06 gap). In 73 cases drawn at random, a wider search from another seed found a passivated form over 0.1 eV lower in r²SCAN for 21, by up to 3.44 eV (74% of its binding energy). In 69 cases, VASP's r²SCAN binding energy on the same structures differed by 0.03 eV on average (0.5%).", "notes": ["The stack was built round an H atom at this site, so a larger passivant may have less room than one that was there as the insulator grew.", "In each charge the search preferred forms in which the passivant stays as a cap on that atom. One with other bonds can be lower.", "Bare: At a level outside the gap of Ge, one of the two charges would in time give its carrier to those bands. It stays at the defect here, since this thin cell's gap is wider or its own atoms hold it.", "With the passivant: No other charge was run, as no form had an orbital at the defect that could take one in that range. This cell can't show a shallow level."], "conventions": "Edges, levels and orbitals count from each functional's own valence edge of Ge, where that layer comes nearest to the bare defect. A built-in field makes that edge vary with depth, which moves any energy that changes the charge. A binding energy is what it takes to remove the passivant, and a reaction energy is negative where passivation gives energy off. An energy at an edge or at mid-gap has the Fermi level there in Ge, and each defect in its lowest held charge. Atoms keep their numbers in the clean stack, added ones follow those, and z runs across the layers. Each near atom is at its periodic image nearest the defect, so a bond may cross the cell's edge. An IAO charge is an atom's charge in our DFT code's intrinsic atomic orbitals.", "band_edges_eV": {"HSE06": {"Ge": {"valence": 0.0, "conduction": 0.67}, "amorphous SiO₂": {"valence": -3.76, "conduction": 3.71}}, "HISS": {"Ge": {"valence": 0.0, "conduction": 0.93}, "amorphous SiO₂": {"valence": -4.27, "conduction": 4.27}}, "TASK": {"Ge": {"valence": 0.0, "conduction": 0.73}, "amorphous SiO₂": {"valence": -3.4, "conduction": 5.09}}, "r²SCAN": {"Ge": {"valence": 0.0, "conduction": 0.26}, "amorphous SiO₂": {"valence": -3.08, "conduction": 3.28}}, "G₀W₀ from HSE06, in the bulk crystal, on HSE06's scale, with no like correction to the defect's levels": {"known_error": "G₀W₀'s edges aren't shown to be better than the hybrids'.", "Ge": {"valence": -0.51, "conduction": 0.27}}}, "binding_energy_eV": {"against a free Cl atom": {"with both in charge 0": {"HSE06": 3.12, "HISS": 3.15, "r²SCAN": 3.21}, "at the valence edge": {"HSE06": 3.05, "HISS": 3.15, "r²SCAN": 2.95}, "at mid-gap": {"HSE06": 2.71, "HISS": 2.89, "r²SCAN": 2.82}, "at the conduction edge": {"HSE06": 2.38, "HISS": 2.42, "r²SCAN": 2.69}}}, "reaction_energy_at_mid-gap_eV": {"exchanging atoms with Cl₂ molecules": {"HSE06": -1.41, "HISS": -1.68, "r²SCAN": -1.53}, "from HCl, giving off 1/2 H₂": {"HSE06": -0.43, "HISS": -0.66, "r²SCAN": -0.56}}, "effect on the gap of Ge": {"bare, it has the charge −1 across the gap, as a fixed charge or an ionised acceptor; with the passivant, it is neutral across the gap": ["HSE06", "r²SCAN"], "bare, it has a deep level in the gap; with the passivant, it is neutral across the gap": ["HISS"]}, "lowest_held_charges_as_the_Fermi_level_rises_through_that_gap": {"bare": {"HSE06": ["−1"], "HISS": ["0", "−1"], "TASK": ["−1"], "r²SCAN": ["−1"]}, "passivated": {"HSE06": ["0"], "HISS": ["0"], "r²SCAN": ["0"]}}, "charge_transition_levels_eV": {"bare": {"+1/0": {"HSE06": -0.45, "HISS": -0.37, "TASK": -0.73}, "0/−1": {"HSE06": -0.07, "HISS": 0.2, "TASK": -0.19, "r²SCAN": -0.26}}, "passivated": "No deep level was found."}, "agreement_of_the_functionals": {"spread_of_the_binding_energy_at_mid-gap": "0.18 eV, or 7% of HSE06's binding energy", "all_give_the_reaction_with_the_elements_one_sign": true, "all_give_one_effect_on_the_gap": false}, "bare_at_mid-gap_in_HSE06": [{"charge": "−1", "net_spin_moment_mu_B": 0, "atoms": [{"atom": "Ge2", "bonds_angstrom": {"Ge12": 2.531, "Ge13": 2.533, "Ge1": 2.551}, "bond_angles_degrees": [88.8, 91.6, 94.1], "iao_charge": -0.04, "iao_charge_in_the_clean_stack": 0.09}], "largest_move_of_a_host_atom_angstrom": {"within 5 Å": 0.5, "beyond": 0.03}, "localised_orbitals": [{"eV": -0.39, "spin": "both", "filling": 1.0, "share_on_the_near_atoms": 0.62, "largest_shares": {"Ge2": 0.26, "Ge12": 0.09, "Ge1": 0.06, "Ge17": 0.05}}], "included_correction_for_periodic_images_eV": 0.03}], "passivated_in_HSE06": [{"charge": "0", "net_spin_moment_mu_B": 0, "atoms": [{"atom": "Cl202", "bonds_angstrom": {"Ge2": 2.148}, "iao_charge": -0.22}, {"atom": "Ge2", "bonds_angstrom": {"Cl202": 2.148, "Ge12": 2.438, "Ge1": 2.467, "Ge13": 2.475}, "bond_angles_degrees": [99.5, 101.8, 106.1, 109.2, 110.1, 128.5], "iao_charge": 0.29, "iao_charge_in_the_clean_stack": 0.09}], "new_bonds_angstrom": {"Ge2–Cl202": 2.15}, "largest_move_of_a_host_atom_angstrom": {"within 5 Å": 0.14, "beyond": 0.09}, "included_correction_for_periodic_images_eV": 0.0, "near_atoms_angstrom": {"Cl202": [-0.09, 0.26, -1.04], "Ge2": [0.09, -0.26, 1.04], "Ge1": [-1.49, -2.15, 1.11], "Ge12": [-0.76, 1.55, 2.43], "O191": [-1.7, -2.7, -0.58], "Ge13": [2.04, -1.19, 2.23], "O156": [2.78, -0.14, -1.82], "O165": [2.64, 2.18, -0.59], "O187": [-1.3, 3.39, -0.23], "Ge3": [-2.31, 2.86, 1.12], "O155": [-3.48, 1.78, 0.37], "Si116": [3.24, 1.41, -1.89], "Ge9": [-3.41, -1.21, 2.28], "Ge17": [-2.14, 0.17, 3.87], "Ge5": [3.28, -2.85, 0.97], "Ge18": [0.79, -2.64, 3.79], "Ge10": [-0.58, -4.04, 2.34], "O135": [2.82, 2.15, -3.29], "O162": [1.8, -0.81, -4.53]}}], "run_times": ["r²SCAN relaxation in our DFT code, 11 runs (200 to 201 atoms): 65 to 487 s each on 16 vCPUs (AMD EPYC, AMD EPYC 9755, Intel Xeon, Intel Xeon 6975P-C).", "search of the defect's forms with the learned potential PET-MAD, 3 runs (200 to 201 atoms): 159 to 183 s each on 16 vCPUs (AMD EPYC).", "r²SCAN single point with a search for lower states in our DFT code, 4 runs (200 to 201 atoms): 143 to 627 s each on 16 vCPUs (AMD EPYC, Intel Xeon, Intel Xeon Platinum 8488C).", "r²SCAN rough single points on the proposed forms in our DFT code, 2 runs (200 to 201 atoms): 51 to 259 s each on 16 vCPUs (AMD EPYC, Intel Xeon).", "HSE06 relaxation in our DFT code, 3 runs (200 to 201 atoms): 404 to 650 s each on 16 vCPUs (AMD EPYC, Intel Xeon).", "HSE06 single point with a search for lower states in our DFT code (201 atoms): 45 s on one H200.", "HSE06 relaxation in our DFT code (200 atoms): 596 s on 32 vCPUs (Intel Xeon).", "HSE06 relaxation in our DFT code (200 atoms): 27 s on one H100.", "HSE06 single point with a search for lower states in our DFT code, 3 runs (200 atoms): 42 to 44 s each on one H100.", "HISS single point with a search for lower states in our DFT code, 3 runs (200 atoms): 1,222 to 2,052 s each on 32 vCPUs (Intel Xeon).", "HISS single point with a search for lower states in our DFT code (201 atoms): 64 s on one H200.", "TASK single point with a search for lower states in our DFT code, 4 runs (200 to 201 atoms): 155 to 1,086 s each on 16 vCPUs (AMD EPYC, Intel Xeon).", "relaxations with a learned potential, and not DFT, 2 runs (201 atoms): 3 to 9 s each on one shared H100.", "HSE06 single point with a search for lower states in our DFT code (201 atoms): 692 s on 32 vCPUs (AMD EPYC).", "HISS single point with a search for lower states in our DFT code (201 atoms): 58 s on one H100."]}